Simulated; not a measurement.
{"material": "amorphous SiO₂/largely crystalline HfO₂ with an oxide layer of 75% Ac and 25% Gd", "family": "dipole layers between amorphous silica and largely crystalline hafnia", "design": {"dopant": "Gd", "codopant": "Ac", "share": 75}, "added_cations_1e14_per_cm2": {"Ac": 5.44, "Gd": 1.81}, "method": "Learned potentials made this structure. NEP89 quenched the two films, and PET-MAD relaxed them, and then, with every mass set to 25 u, melted the middle of the stack at 5000 K, held it at 3200 K for 4.5 ps, cooled it to 1400 K in 9 ps and then to 100 K, and relaxed it. r²SCAN in VASP at 420 eV (PAW, Γ point, dipole correction) then relaxed it for up to 12 steps, towards 0.12 eV/Å. Atoms tagged 0 stayed where the potentials put them, and those tagged 2 moved as one body. A threshold shift is the vacuum step of a blank, which is the same stack with a layer of HfO₂, less this stack's. The learned potential is poor for open 4f shells, so it melted Y in place of Gd, and only the DFT relaxation tells the two apart. There Gd is trivalent, with its 4f electrons held in the core, so their levels are left out of the gap. Our DFT code has no PAW file of Eu, Gd or Yb with 4f in the core, so VASP calculated these cells. The undoped ones are our DFT code's.", "check_against_measurements": "This method missed its check: for six elements, differences between mean shifts were 0.32 V off, where 0.25 was allowed and predicting no change gives 0.44. That supports a large change's direction, and not its size. The other quantities are unchecked. No measured shift was compared for Ac. Measured with Gd alone, in other stacks: about −0.35 V from a cap of unknown dose, though +0.11 V without the gate's silicon overlayer (Caraveo-Frescas et al., Applied Physics Letters, 2012).", "limits": "There is no silicon channel, gate metal or fixed charge, and the layer was put at the interface by hand. The potentials have no explicit long-range electrostatics. PET-MAD's energies favour large dipoles more than r²SCAN's do, so it probably exaggerates differences between layers. The slab's free faces can set its gap. The melt's height is fixed by an assumed volume for each oxide, which the added thickness mostly repeats.", "note": "This is one small glass. Its step scatters from glass to glass by 0.6 to 1.2 V, depending on the layer, so only the mean of many is a prediction. A state's shares are of its weight inside VASP's PAW spheres, and another division would give other shares.", "zero_of_the_shifts": "The blank only adds HfO₂ to HfO₂, which should shift nothing, yet its vacuum step lies 0.26 ± 0.05 V from that of the stack with no layer, for an unknown cause. So the zero of these shifts is unsure by about that much, and those from the blank were mostly more negative than the measured ones.", "threshold_shift_of_all_cells_V": {"mean": -0.62, "standard_error": 0.065, "cells": 128, "mean_from_the_stack_with_no_layer": -0.355}, "r2SCAN": {"vacuum_step_hafnia_less_silica_eV": -0.829, "slab_gap_eV": 4.004, "highest_filled_state_shares": {"O": 0.96, "Si": 0.02, "Hf": 0.0, "Gd": 0.0, "Ac": 0.02}, "lowest_empty_state_shares": {"O": 0.26, "Si": 0.01, "Hf": 0.48, "Gd": 0.03, "Ac": 0.22}, "threshold_shift_V": -0.523, "largest_force_left_eV_per_angstrom": 0.479, "dopants": {"Ac": {"effective_coordination_number": 5.73, "oxygen_bond_angstrom": 2.527, "share_of_its_oxygens_on_Si": 0.46, "share_of_its_oxygens_on_Hf": 0.5}, "Gd": {"effective_coordination_number": 5.52, "oxygen_bond_angstrom": 2.291, "share_of_its_oxygens_on_Si": 0.27, "share_of_its_oxygens_on_Hf": 0.64}}, "Si_O_Si_bridges": 43, "oxygens_on_one_Si": 10, "O_O_bonds": 0}, "structure_from_the_learned_potentials": {"cell_angstrom": [10.5, 10.5, 29.0], "elements": "O O O O Si O O Si O Si O Si O O O O O Si Si O O Si Si Si O Si O O O Si O O O Si Si O O O Si O Si O O Si O Si O O Si O O O O O Si O O O O O O Si O Si Si O O O Si O O Si O O Hf O O O O O Hf O Hf Hf O O O Hf Hf O Hf Hf O O Hf Hf O O O O O O O O O Hf O O Hf Hf O O O O O O O Hf O O O Hf Hf Hf O Hf Hf O O O Hf O O O Hf O O O Hf O Hf O Hf O O O O O O Gd O Ac Ac Ac O Ac O Gd Ac O O O Ac O", "tags": "11101010110011101010101001111111010100000111000000000001100111001111000111221212221211212222211111112212122121221211212111211122221221122111212211111111111111111111", "positions_angstrom": [[3.53, 5.184, 11.543], [7.732, 7.988, 9.843], [9.772, 1.962, 11.962], [5.884, 2.443, 5.404], [0.78, 2.073, 11.402], [0.564, 1.267, 5.319], [7.469, 0.655, 11.998], [8.22, 1.629, 8.204], [8.812, 5.996, 9.343], [4.306, 5.091, 10.14], [4.979, 0.571, 7.169], [3.121, 4.092, 7.586], [7.825, 9.12, 13.785], [1.32, 9.765, 9.707], [1.483, 8.409, 12.39], [8.508, 2.124, 5.164], [9.552, 7.176, 11.798], [9.2, 8.319, 5.781], [1.598, 8.401, 8.974], [8.0, 7.351, 5.175], [5.58, 0.992, 9.697], [5.835, 0.018, 8.422], [8.336, 6.71, 10.751], [1.862, 1.843, 8.681], [3.276, 1.653, 5.535], [4.59, 7.675, 8.933], [8.289, 1.975, 9.789], [3.229, 4.963, 8.94], [1.217, 5.942, 12.455], [2.216, 4.644, 12.35], [7.619, 3.31, 12.064], [0.909, 7.214, 9.938], [7.012, 6.582, 7.452], [7.181, 4.668, 12.835], [3.934, 6.487, 6.073], [3.187, 8.186, 9.54], [9.583, 1.3, 7.4], [5.411, 6.386, 5.379], [4.66, 1.943, 6.353], [0.157, 7.94, 5.132], [6.974, 6.236, 5.851], [1.691, 1.089, 12.266], [3.234, 1.843, 9.562], [8.257, 1.952, 11.424], [1.915, 0.639, 7.589], [9.534, 1.0, 5.797], [1.792, 3.168, 7.718], [2.84, 7.321, 5.214], [8.152, 7.243, 8.412], [7.395, 0.229, 8.016], [2.162, 9.77, 5.328], [4.149, 7.168, 7.515], [7.429, 4.682, 5.532], [3.195, 5.057, 6.298], [1.643, 8.293, 5.711], [4.422, 1.898, 11.803], [5.146, 6.469, 9.867], [9.048, 9.944, 5.53], [7.467, 2.858, 7.446], [7.3, 5.874, 11.68], [5.204, 3.73, 10.079], [6.761, 10.257, 13.191], [4.41, 3.12, 7.443], [1.981, 0.748, 5.944], [4.667, 2.209, 10.272], [0.693, 1.856, 9.778], [5.51, 8.997, 8.817], [1.376, 3.582, 11.501], [7.337, 3.072, 5.838], [9.196, 7.953, 7.384], [1.437, 8.235, 7.308], [0.718, 7.232, 11.56], [9.111, 3.582, 18.295], [0.413, 8.857, 20.081], [2.165, 0.689, 23.44], [0.413, 7.087, 23.865], [1.909, 0.927, 17.873], [2.169, 9.935, 21.856], [7.377, 3.584, 20.241], [5.666, 9.943, 21.853], [9.164, 0.69, 23.438], [5.666, 7.416, 22.054], [9.161, 10.172, 19.75], [5.665, 0.692, 23.437], [7.378, 6.107, 19.981], [7.409, 0.844, 20.034], [5.665, 2.166, 22.047], [7.44, 2.339, 18.676], [7.417, 8.529, 22.336], [7.416, 4.647, 23.81], [5.665, 5.942, 23.441], [0.417, 3.275, 22.338], [3.917, 4.646, 23.813], [0.394, 3.566, 20.19], [7.419, 7.513, 18.454], [0.314, 2.373, 18.494], [8.979, 8.934, 18.128], [2.348, 6.194, 18.029], [3.856, 3.034, 16.321], [9.028, 1.086, 18.037], [0.416, 4.645, 23.81], [9.166, 7.411, 22.044], [7.498, 7.546, 16.18], [7.419, 7.089, 23.863], [0.458, 6.061, 19.854], [7.416, 3.279, 22.336], [2.166, 7.408, 22.05], [5.618, 6.341, 18.105], [3.914, 8.527, 22.34], [9.182, 5.026, 19.744], [7.416, 9.897, 23.811], [0.414, 9.895, 23.807], [9.038, 6.295, 18.123], [2.166, 2.158, 22.049], [3.866, 0.827, 19.61], [3.892, 8.829, 20.172], [3.914, 7.088, 23.868], [5.668, 4.99, 19.78], [9.167, 2.161, 22.049], [8.044, 5.33, 14.082], [4.016, 3.559, 20.063], [2.162, 4.963, 19.764], [3.915, 3.278, 22.338], [3.922, 7.552, 18.568], [3.768, 6.6, 15.55], [2.122, 10.156, 19.632], [2.165, 5.938, 23.442], [5.665, 4.694, 21.855], [3.915, 1.838, 23.864], [3.917, 9.896, 23.814], [4.097, 2.444, 18.277], [7.415, 1.84, 23.862], [9.163, 9.939, 21.854], [7.409, 8.804, 20.151], [5.649, 10.22, 19.689], [9.167, 4.688, 21.852], [0.416, 1.836, 23.868], [2.114, 3.516, 18.311], [1.336, 0.798, 15.977], [5.64, 8.856, 18.195], [9.165, 5.941, 23.436], [0.418, 6.964, 15.555], [0.417, 8.524, 22.336], [2.168, 4.687, 21.857], [5.267, 9.781, 12.793], [2.864, 0.203, 14.898], [5.845, 1.16, 18.016], [0.026, 9.897, 15.65], [5.835, 3.693, 18.153], [8.945, 7.226, 14.47], [5.779, 4.354, 13.597], [5.853, 5.579, 15.774], [3.142, 10.071, 11.343], [1.902, 4.674, 16.022], [2.339, 8.812, 18.053], [2.263, 8.241, 14.735], [0.521, 2.574, 16.28], [0.376, 7.525, 18.193], [4.498, 2.067, 14.115], [6.602, 0.787, 14.51], [0.385, 0.862, 19.868], [3.921, 6.128, 20.028], [8.086, 10.135, 16.107], [2.632, 4.091, 13.8]]}, "structure_after_r2SCAN": {"cell_angstrom": [10.5, 10.5, 29.0], "elements": "O O O O Si O O Si O Si O Si O O O O O Si Si O O Si Si Si O Si O O O Si O O O Si Si O O O Si O Si O O Si O Si O O Si O O O O O Si O O O O O O Si O Si Si O O O Si O O Si O O Hf O O O O O Hf O Hf Hf O O O Hf Hf O Hf Hf O O Hf Hf O O O O O O O O O Hf O O Hf Hf O O O O O O O Hf O O O Hf Hf Hf O Hf Hf O O O Hf O O O Hf O O O Hf O Hf O Hf O O O O O O Gd O Ac Ac Ac O Ac O Gd Ac O O O Ac O", "tags": "11101010110011101010101001111111010100000111000000000001100111001111000111221212221211212222211111112212122121221211212111211122221221122111212211111111111111111111", "positions_angstrom": [[3.451, 5.248, 11.473], [7.694, 8.033, 9.799], [9.724, 2.005, 11.94], [5.884, 2.443, 5.404], [0.722, 2.244, 11.377], [0.564, 1.267, 5.319], [7.387, 0.73, 11.829], [8.22, 1.629, 8.204], [8.778, 6.011, 9.368], [4.288, 5.127, 10.112], [4.979, 0.571, 7.169], [3.121, 4.092, 7.586], [7.664, 9.265, 13.586], [1.248, 9.826, 9.642], [1.256, 8.642, 12.353], [8.508, 2.124, 5.164], [9.437, 7.264, 11.791], [9.2, 8.319, 5.781], [1.543, 8.442, 8.96], [8.0, 7.351, 5.175], [5.598, 1.054, 9.636], [5.835, 0.018, 8.422], [8.253, 6.765, 10.74], [1.862, 1.843, 8.681], [3.276, 1.653, 5.535], [4.531, 7.708, 8.941], [8.303, 2.067, 9.75], [3.209, 4.983, 8.918], [1.179, 6.158, 12.42], [2.077, 4.814, 12.227], [7.586, 3.394, 12.018], [0.794, 7.296, 9.923], [7.012, 6.582, 7.452], [7.084, 4.725, 12.793], [3.934, 6.487, 6.073], [3.117, 8.193, 9.535], [9.583, 1.3, 7.4], [5.411, 6.386, 5.379], [4.66, 1.943, 6.353], [0.157, 7.94, 5.132], [6.974, 6.236, 5.851], [1.731, 1.423, 12.302], [3.233, 1.872, 9.552], [8.211, 2.032, 11.376], [1.915, 0.639, 7.589], [9.534, 1.0, 5.797], [1.792, 3.168, 7.718], [2.84, 7.321, 5.214], [8.152, 7.243, 8.412], [7.395, 0.229, 8.016], [2.162, 9.77, 5.328], [4.149, 7.168, 7.515], [7.429, 4.682, 5.532], [3.195, 5.057, 6.298], [1.643, 8.293, 5.711], [4.463, 1.907, 11.755], [5.12, 6.506, 9.856], [9.048, 9.944, 5.53], [7.467, 2.858, 7.446], [7.204, 5.956, 11.661], [5.195, 3.778, 10.055], [6.57, 10.334, 12.945], [4.41, 3.12, 7.443], [1.981, 0.748, 5.944], [4.684, 2.243, 10.236], [0.696, 1.902, 9.778], [5.456, 9.02, 8.818], [1.147, 3.822, 11.377], [7.337, 3.072, 5.838], [9.196, 7.953, 7.384], [1.437, 8.235, 7.308], [0.589, 7.417, 11.542], [8.707, 3.878, 18.016], [0.033, 9.188, 19.796], [1.759, 1.056, 23.125], [0.007, 7.454, 23.549], [1.453, 1.221, 17.596], [1.763, 10.302, 21.541], [6.979, 3.908, 19.952], [5.26, 10.31, 21.537], [8.758, 1.057, 23.123], [5.26, 7.783, 21.738], [8.772, 10.515, 19.455], [5.259, 1.06, 23.122], [6.997, 6.435, 19.751], [7.004, 1.156, 19.743], [5.259, 2.533, 21.732], [7.044, 2.646, 18.406], [7.011, 8.896, 22.021], [7.01, 5.014, 23.494], [5.259, 6.309, 23.126], [0.011, 3.642, 22.023], [3.511, 5.013, 23.498], [-0.023, 3.882, 19.905], [7.031, 7.829, 18.223], [-0.088, 2.674, 18.226], [8.578, 9.236, 17.89], [1.879, 6.475, 17.786], [3.501, 3.386, 16.145], [8.633, 1.394, 17.777], [0.01, 5.012, 23.494], [8.76, 7.778, 21.728], [7.16, 7.765, 15.96], [7.013, 7.456, 23.548], [0.037, 6.356, 19.586], [7.01, 3.646, 22.02], [1.76, 7.775, 21.735], [5.319, 6.65, 17.877], [3.508, 8.894, 22.025], [8.773, 5.331, 19.45], [7.01, 10.264, 23.496], [0.008, 10.262, 23.492], [8.611, 6.58, 17.862], [1.76, 2.525, 21.734], [3.44, 1.136, 19.293], [3.493, 9.14, 19.811], [3.508, 7.455, 23.553], [5.289, 5.329, 19.493], [8.761, 2.528, 21.734], [7.938, 5.359, 14.045], [3.645, 3.889, 19.8], [1.752, 5.297, 19.47], [3.509, 3.646, 22.023], [3.539, 7.796, 18.085], [3.593, 7.158, 15.928], [1.742, 10.433, 19.295], [1.759, 6.306, 23.127], [5.259, 5.061, 21.539], [3.509, 2.205, 23.549], [3.511, 10.263, 23.498], [3.714, 2.778, 18.048], [7.009, 2.207, 23.547], [8.757, 10.306, 21.538], [6.996, 9.139, 19.878], [5.225, 10.517, 19.359], [8.761, 5.055, 21.537], [0.01, 2.203, 23.552], [1.717, 3.805, 18.075], [0.997, 1.17, 15.69], [5.296, 9.171, 17.868], [8.759, 6.308, 23.12], [0.118, 7.215, 15.46], [0.011, 8.891, 22.02], [1.762, 5.054, 21.542], [5.181, 9.691, 12.46], [2.613, 0.475, 14.839], [5.431, 1.496, 17.762], [-0.203, 10.187, 15.455], [5.477, 4.031, 17.866], [8.692, 7.381, 14.319], [5.628, 4.466, 13.458], [5.588, 5.762, 15.631], [3.032, 10.186, 11.318], [1.523, 4.953, 15.809], [1.971, 9.123, 17.674], [2.006, 8.627, 14.777], [0.13, 2.92, 16.038], [-0.036, 7.827, 17.904], [4.203, 2.272, 14.027], [6.28, 0.875, 14.219], [-0.009, 1.175, 19.591], [3.532, 6.439, 19.643], [7.758, 10.378, 15.854], [2.456, 4.258, 13.681]]}, "run_times": ["melt and quench of 2 cells with the learned potential PET-MAD, 64 runs (164 atoms): 2,941 to 5,178 s each on 4 vCPUs (AMD EPYC, Intel Xeon).", "r²SCAN relaxation in VASP, 128 runs (164 atoms): 1,108 to 4,688 s each on 16 vCPUs (AMD EPYC, Intel Xeon).", "HSE06 single point in VASP, 4 runs (164 atoms): 1,620 to 2,258 s each on 16 vCPUs (AMD EPYC, Intel Xeon)."]}